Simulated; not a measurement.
{"formula": "RbPb3Br7", "space_group": "C2/m", "property": "orbital make-up of the electronic states", "method": {"name": "r²SCAN+rVV10, with Löwdin's projections of the states", "program": "our DFT code", "known_error": "In our tests on 61 crystals, our DFT code and VASP agreed within 0.05 eV on a centre and 1 point on a share nine times in ten, but another choice of orbitals often changes a share by 10 to 60% of itself, and typically moves a centre by 0.1 eV, or by 0.3 for an early metal's d and 0.7 for a metal's p."}, "notes": ["Our DFT code projects the states on free atoms' orbitals, made orthogonal by Löwdin's method, and our own script averages over energy, so counts and shares are approximate.", "A shell's centre is the mean energy of the middle 80% of its filled states, over all its element's atoms, and its marks are the means around their 10% and 90% points. Its count includes its share of the bonds, so a formally empty shell has one too.", "Energies are from the valence-band top, and states are counted down to −17 eV. A shell may have gaps between its marks, so its centre is a mean and needn't be a level. Weight in a distant band can pull a mark far out, and the centre too.", "The shares of the highest filled and the lowest empty state are means over any states that are degenerate with them. Those within 0.3 eV can differ, since a flatter band nearby can outweigh that state.", "The rest of the states lies in shells that aren't named, such as most elements' outer s, or in no orbital, as between the atoms. Most metals' empty p shells aren't projected on, so their neighbours' counts and shares take in part of that weight.", "These states are calculated without spin–orbit coupling, which would split Br 4p, Pb 6p and Rb 4p.", "The remaining notes are on the crystal's structure and ground state.", "Without spin–orbit coupling, the gap in r²SCAN+rVV10 of a halide of Tl or Pb is typically about 10% too narrow.", "With spin–orbit coupling a gap in r²SCAN+rVV10 is usually too narrow, so it needn't be nearer the real one than the gap without."], "values": {"filled_shells": {"Rb 4p": {"electrons_per_atom": 6.0, "centre_eV": -9.74, "lower_mark_eV": -9.8, "upper_mark_eV": -9.7}, "Pb 6s": {"electrons_per_atom": 2.0, "centre_eV": -6.5, "lower_mark_eV": -7.7, "upper_mark_eV": -0.7}, "Pb 6p": {"electrons_per_atom": 1.4, "centre_eV": null, "lower_mark_eV": null, "upper_mark_eV": -1.5}, "Br 4p": {"electrons_per_atom": 5.4, "centre_eV": -1.59, "lower_mark_eV": -3.2, "upper_mark_eV": -0.5}}, "shares_within_0.3_eV_of_the_valence_band_top_percent": {"Br 4p": 84, "Pb 6s": 14, "Pb 6p": 1, "the rest": 1}, "shares_within_0.3_eV_of_the_conduction_band_bottom_percent": {"Pb 6p": 80, "Br 4p": 8, "the rest": 12}, "shares_of_the_highest_filled_state_percent": {"Br 4p": 83, "Pb 6s": 17, "the rest": 1}, "shares_of_the_lowest_empty_state_percent": {"Pb 6p": 82, "Br 4p": 5, "the rest": 13}}, "structure": {"cell": {"a": 9.478, "b": 11.106, "c": 7.329, "beta": 106.29}, "sites": [["Rb", "2a", 0, 0, 0], ["Pb", "2b", 0, 0.5, 0], ["Pb", "4h", 0, 0.2717, 0.5], ["Br", "2c", 0, 0, 0.5], ["Br", "4i", 0.3416, 0, 0.2992], ["Br", "8j", 0.1802, 0.2938, 0.2165]], "relaxed_in": "r²SCAN+rVV10", "starting_structure": "a calculated one from the Alexandria database"}, "ground_state": {"method": "r²SCAN+rVV10", "program": "our DFT code", "energy_above_hull_meV_per_atom": 50, "magnetic_order": "none"}, "notes_on_the_results": {"notes": ["Part of Pb 6p lies far down, among the s bands, which pull its lower mark down to −13.9 eV, and can pull its centre too, which comes out at −3.76 eV, so neither is given as a value.", "The highest energy at which Rb 4p holds most of the states is −9.67 eV, and the next band begins 2.10 eV above that."]}, "run_times": {"this_property": ["Our DFT code, r²SCAN+rVV10 single point with density of states (11 atoms, 4×4×4 k-mesh, 8×8×8 k-mesh for the density of states): 31 s on 16 vCPUs (Intel Xeon)."]}}